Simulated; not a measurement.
{"step": "Hacac* → acac* + H*", "abbreviations": {"Hacac": "acetylacetone (enol), C5H8O2", "acac": "acetylacetonate, C5H7O2"}, "face": "Mo(111)", "about": "Part of a network of reactions for the thermal atomic layer deposition of Mo on itself. The slab was cut from the crystal at rev-vdW-DF2's lattice (a = 3.149 Å), and is 9.7 Å thick, with its lowest 50% of atoms held. In rev-vdW-DF2 its surface energy is 8% above that of the lowest face that was tried, (110). In rev-vdW-DF2's tests of this slab with Cl, CO and an adatom, a finer k-mesh than the energies' moved an energy of adsorption by up to 0.03 eV (1.5%), a wider cell (where the site was the same) by 0.010 eV (0.6%), and more held layers by 0.06 eV (3.7%), where the percentages are of those energies' mean size.", "method": "Plane-wave PAW DFT in our DFT code. rev-vdW-DF2 made the structures and vibrations, from starts that learned potentials proposed, and r²SCAN+rVV10, optB88-vdW and RPBE are single points on those structures. optB88-vdW is close kin to rev-vdW-DF2, so their agreement shows little, and RPBE has no dispersion, so it binds large fragments too weakly. A star marks what is adsorbed. Each fragment is alone in its cell on a clean face, where a film that grows is crowded and rough. Energies are electronic, with no zero-point energy unless they say so. The slab is Mo84, with its lowest 42 atoms held, in a cell of 1.20 nm² by 27.5 Å, with a dipole correction. Its k-mesh is 2×2 shifted for structures and 3×3 shifted for energies, which are extrapolated from a Gaussian smearing of 0.2 eV. Each energy had a search for lower electronic states. rev-vdW-DF2's also tested for a magnet, and the other methods have spin only where it found one. Wavenumbers are with the slab held still, so by the reduced mass the stretch of a bond to one of its atoms is too low, by up to about half where that atom is much the lighter. Reactants and products are each at their lowest found, and apart, from runs that aren't among those timed here. Free molecules and solids were relaxed in rev-vdW-DF2 too, in cells and meshes of their own, and each method has one cutoff for them and the slab. Atoms count as bonded within 1.22 times the sum of their covalent radii plus 0.1 Å, and hollows of different stacking aren't told apart.", "search": "The learned potential PET-MAD began 18 scans and 40 guesses with the bonds half made, and refined the lowest, which it also tried at 24 other places. Another learned potential climbed from 32 copies of the lowest tops. DFT tried 3 of the lowest paths, and a lower one may exist. Moves between sites and conformers are taken to be faster than the step. One calculator jumped between all these structures, which is the likely cause of any warning on its trajectory's energy.", "known_errors": ["Against 15 barriers of small molecules on Ru, Rh, Ir and NiAl, derived from measurements (three are those of functionals that match molecular beams, one of them RPBE), the mean absolute error was 0.41 eV (46% of the mean size) in rev-vdW-DF2, 0.50 (55%) in r²SCAN+rVV10, 0.35 (39%) in optB88-vdW and 0.16 (18%) in RPBE. On average rev-vdW-DF2 put the 7 from the gas 0.56 eV (77%) too low, the 5 splittings on the surface 0.29 eV (31%) too low and the 3 recombinations 0.28 eV (22%) too high. In rev-vdW-DF2, 29 differences between them of over 0.2 eV (0.87 on average) were 58% off, and 86% had the right sign. So rev-vdW-DF2 missed our pass mark (0.2 eV and 25%, with differences under 50% off and 85% right in sign). RPBE met it. Trends between faces are barely tested. No measured case had a halogen, a precursor or a large ligand, or was on Mo or a silicide.", "A random 162 steps were searched again on PET-MAD alone, about three times as hard and from another seed. In rev-vdW-DF2 its top was over 0.1 eV lower (about 14% of a typical barrier) in 24, and that much higher in 11. Only 10 of the lower ones were converged saddles that lead to the products, and those were at most 0.5 eV lower.", "As a test of the program alone, VASP made r²SCAN+rVV10 single points on the same structures for 1099 steps of smaller fragments without spin. Its barriers differed from our DFT code's by a mean 0.004 eV (0.6% of their mean size), and by at most 0.03."], "outcome": "The top is a saddle that was converged on DFT's forces, with a negative curvature along its mode. DFT relaxations from its two sides gave the structures before and after it. Those could stop at 0.05 eV/Å, so either may be a shelf and no true minimum.", "top_above_the_reactants_eV": {"rev-vdW-DF2": 0.49, "r²SCAN+rVV10": 0.48, "optB88-vdW": 0.54, "RPBE": 0.51, "range": "0.06 eV, 12% of their mean size (0.06 eV without RPBE)"}, "top_above_the_free_molecule_eV": {"rev-vdW-DF2": -2.0, "r²SCAN+rVV10": -2.41, "optB88-vdW": -1.98, "RPBE": -0.25, "range": "2.16 eV, 130% of their mean size (0.43 eV without RPBE)", "signs": "agree"}, "reaction_energy_eV": {"rev-vdW-DF2": -1.09, "r²SCAN+rVV10": -1.17, "optB88-vdW": -1.1, "RPBE": -1.07, "range": "0.10 eV, 9% of their mean size (0.08 eV without RPBE)", "signs": "agree"}, "rates": {"about": "By transition-state theory, at kT/h over the highest in free energy of the top and the two sides, with no tunnelling, diffusion or count of equivalent paths. Where two fragments meet, a constant is per site, and is to be multiplied by both coverages. The adsorbate's atoms vibrate harmonically on a rigid slab, with imaginary modes and those under 50 cm⁻¹ raised to that, which understates the entropy of what is loosely bound.", "°C": [200, 300, 400], "forward": {"rev-vdW-DF2_zero_point_change_to_the_top_eV": -0.19, "rev-vdW-DF2_prefactor_over_the_top_at_300_°C_per_s": "1.5e+13", "log10_rate_constant_per_s": {"rev-vdW-DF2": [9.8, 10.5, 10.9], "r²SCAN+rVV10": [9.9, 10.6, 11.0], "optB88-vdW": [9.3, 10.0, 10.6], "RPBE": [9.6, 10.3, 10.8], "range": [0.6, 0.6, 0.4], "range_without_RPBE": [0.6, 0.6, 0.4]}}, "backward": {"rev-vdW-DF2_zero_point_change_to_the_top_eV": -0.08, "rev-vdW-DF2_prefactor_over_the_top_at_300_°C_per_s": "9.8e+12", "log10_rate_constant_per_s": {"rev-vdW-DF2": [-3.1, -0.3, 1.8], "r²SCAN+rVV10": [-3.9, -0.9, 1.2], "optB88-vdW": [-3.8, -0.8, 1.3], "RPBE": [-3.1, -0.2, 1.8], "range": [0.8, 0.7, 0.6], "range_without_RPBE": [0.8, 0.6, 0.6]}}, "from_the_gas": {"about": "Of an ideal gas that is trapped at every collision, and then either leaves or takes this step, on 15 sites a nm².", "collisions_per_site_and_s_at_10_Pa": [8100.0, 7300.0, 6800.0], "log10_chance_per_collision": {"rev-vdW-DF2": [0.0, 0.0, 0.0], "r²SCAN+rVV10": [0.0, 0.0, 0.0], "optB88-vdW": [0.0, 0.0, 0.0], "RPBE": [-1.5, -2.2, -2.7], "range": [1.5, 2.2, 2.7], "range_without_RPBE": [0.0, 0.0, 0.0]}}}, "in_rev-vdW-DF2": {"apart": {"Hacac*": "C to 2 Mo (×2); O to 1 Mo (×2); C to 1 Mo", "acac*": "C to 2 Mo (×2); O to 2 Mo (×2); C to 1 Mo", "H*": "H to 2 Mo"}, "along_the_path": {"before": {"eV_against_the_top_on_the_structures_mesh": -0.4, "parting_O14–H15_Å": 0.99, "bonded": "C to 2 Mo (×2); O to 2 Mo; C to 1 Mo; O to 1 Mo"}, "top": {"eV_against_the_top_on_the_structures_mesh": 0.0, "parting_O14–H15_Å": 1.32, "bonded": "C to 2 Mo (×2); O to 2 Mo; C to 1 Mo; O to 1 Mo; H to 1 Mo"}, "after": {"eV_against_the_top_on_the_structures_mesh": -1.3, "parting_O14–H15_Å": 3.24, "bonded": "C to 2 Mo (×2); O to 2 Mo; C to 1 Mo; O to 1 Mo; H to 2 Mo"}}, "at_the_top": {"bonds_to_the_slab_Å": {"C5–Mo(s)": [2.56, 2.59], "O6–Mo(s)": [2.12, 2.17], "C7–Mo(s)": [2.22], "C9–Mo(s)": [2.45, 2.7], "O14–Mo(s)": [2.16], "H15–Mo(s)": [2.12]}, "own_bonds_Å": {"C1–C5": 1.51, "C5–O6": 1.37, "C5–C7": 1.43, "C7–C9": 1.46, "C9–C10": 1.53, "C9–O14": 1.42}, "bader_charge_e": -1.5, "bader_charges_e": {"C1": 0.04, "C5": 0.43, "O6": -1.15, "C7": -0.2, "C9": 0.27, "C10": 0.02, "O14": -1.04}, "work_function_eV": {"clean": 4.27, "with_it": 3.91}, "d_band_centre_of_the_bonded_atoms_when_clean_eV": -0.14, "largest_move_of_a_slab_atom_Å": 0.14, "wavenumbers_cm-1": "1351i 96 108 122 144 175 200 204 240 260 283 319 344 387 426 479 544 611 638 728 791 834 929 981 985 1005 1009 1048 1141 1191 1268 1339 1345 1375 1398 1416 1422 1431 2815 2885 2936 2937 2991 3000 3033", "structure_Å": "C1 0.00 0.00 2.65; H2 -0.41 -1.01 2.77; H3 0.17 0.45 3.64; H4 -0.77 0.63 2.16; C5 1.29 0.00 1.86; O6 1.59 1.23 1.35; C7 2.21 -1.05 2.17; H8 1.78 -1.81 2.83; C9 3.58 -1.32 1.75; C10 4.25 -2.42 2.58; H11 4.46 -2.04 3.60; H12 3.61 -3.31 2.65; H13 5.22 -2.71 2.14; O14 4.46 -0.22 1.64; H15 4.13 0.63 0.69; Mo(s) 0.93 0.61 -0.62; Mo(s) 1.81 -1.82 0.13; Mo(s) 2.64 2.55 0.07; Mo(s) 4.23 -2.29 -0.68; Mo(s) 5.92 -0.32 0.05"}}, "notes": ["No barrier was sought between the gas and its adsorbed state."], "run_times": ["a search for a fragment's poses with the learned potential PET-MAD (99 atoms): 665 s on 16 vCPUs (AMD EPYC).", "a search for a step's saddles with the learned potential PET-MAD (99 atoms): 787 s on 16 vCPUs (AMD EPYC).", "rev-vdW-DF2 search for a saddle and its ends in our DFT code, with the learned potential PET-MAD choosing the steps (99 atoms): 1,673 s on 16 vCPUs (AMD EPYC).", "rev-vdW-DF2 relaxation of a slab in our DFT code (84 atoms): 71 s on 16 vCPUs (Intel Xeon).", "rev-vdW-DF2 single point on a slab in our DFT code, with a search for lower electronic states, 3 runs (84 to 99 atoms): 73 to 978 s each on 16 vCPUs (AMD EPYC, Intel Xeon).", "r²SCAN+rVV10 single point on a slab in our DFT code, with a search for lower electronic states, 2 runs (84 to 99 atoms): 220 to 586 s each on 16 vCPUs (AMD EPYC, Intel Xeon).", "optB88-vdW single point on a slab in our DFT code, with a search for lower electronic states, 2 runs (84 to 99 atoms): 70 to 219 s each on 16 vCPUs (AMD EPYC, Intel Xeon).", "RPBE single point on a slab in our DFT code, with a search for lower electronic states, 2 runs (84 to 99 atoms): 80 to 121 s each on 16 vCPUs (AMD EPYC, Intel Xeon).", "searches for saddles and their ends with a learned potential, and not DFT (99 atoms): 16 s on one shared H100.", "rev-vdW-DF2 force constants of an adsorbate by finite differences in our DFT code, 3 runs (99 atoms): 955 to 2,206 s each on 16 vCPUs (AMD EPYC, Intel Xeon)."]}